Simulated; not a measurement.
{"formula": "MgCr2O4", "space_group": "Cmcm", "property": "relaxed structure and ground state", "method": {"name": "PBE0", "program": "dft", "in_general": "The crystal is relaxed with density functional theory in a plane-wave PAW code, using PBE0, a hybrid functional with a quarter of exact exchange, with spin. DFT starts from a learned potential's guess (PET-MAD or PET-OMat) where that lies near the starting structure, and from the starting structure too where the guess goes far. A few collinear magnetic orders are tried wherever a moment survives, and the relaxation keeps the starting symmetry unless such an order lowers it. All this is at 0 K, for perfectly ordered crystals, without zero-point energy, spin–orbit coupling, a Hubbard U or long-range dispersion forces. Here r²SCAN relaxes each crystal first and searches its magnetic orders. PBE0 then relaxes it again on a coarser k-mesh, and its energy is corrected to the usual mesh by the change that r²SCAN shows between the two. In HSE06, where we tested it, that leaves an error of about 2 meV per atom in an insulator, and up to 20 in a metal. Where both functionals give a crystal no moments and a gap of over 0.15 eV, and r²SCAN shows that the coarser mesh displaces its structure, that is corrected in the same way."}, "structure": {"cell": {"a": 2.845, "b": 9.474, "c": 9.653}, "sites": [["Mg", "4c", 0, 0.1119, 0.25], ["Cr", "8f", 0, 0.3675, 0.0712], ["O", "4a", 0, 0, 0], ["O", "4c", 0, 0.4615, 0.25], ["O", "8f", 0, 0.2709, 0.6135]], "relaxed_in": "PBE0", "starting_structure": "a calculated one from the Materials Project", "before_relaxation": {"space_group": "Cmcm", "cell": {"a": 2.926, "b": 9.672, "c": 9.829}, "sites": [["Mg", "4c", 0, 0.1092, 0.25], ["Cr", "8f", 0, 0.3668, 0.0717], ["O", "4a", 0, 0, 0], ["O", "4c", 0, 0.4633, 0.25], ["O", "8f", 0, 0.2703, 0.6136]]}}, "values": {"volume_Å3_per_atom": 9.29, "density_g_per_cm3": 4.91, "formation_energy_eV_per_atom": -2.452, "band_gap_eV": 4.77, "least_direct_gap_eV": 5.02, "magnetic_order": "antiferromagnetic", "net_spin_moment_μB_per_formula_unit": 0.0, "largest_atomic_spin_moment_μB": 2.4}, "notes_on_the_results": {"notes": ["Relaxed MgCr₂O₄: space group Cmcm, 14 atoms in the primitive cell, 9.29 Å³ per atom, 4.91 g/cm³", "Neighbours: Mg has 8 O (2 at 2.01, 4 at 2.23 and 2 at 2.64 Å). Cr has 6 O at 1.94 to 2.02 Å [CrO₆ octahedron, angles 83 to 97°]. O1 has 4 Cr at 2.02 Å and 2 Mg at 2.64 Å. O2 has 2 Cr at 1.94 Å and 2 Mg at 2.01 Å. O3 has 3 Cr (2 at 1.98 and 1 at 2.00 Å) and 2 Mg at 2.23 Å. The shortest Mg–Mg distance is 2.84 Å, Cr–Cr 2.84 Å and Mg–Cr 2.97 Å.", "Formation energy: −2.452 eV per atom, from hcp Mg (space group P6_3/mmc), antiferromagnetic bcc Cr (space group Im-3m) and O₂ molecules.", "Magnetism: antiferromagnetic, with no net moment. Spins are opposed in all of the Cr–Cr pairs at 2.84 Å and in all at 2.86 Å. The pairs that O bridges at over 140° are Cr–O–Cr at 4.04 Å (180°), all parallel. The moments within atomic spheres, whose radii are about 0.4 of each atom's shortest bond and so grow with it, are Cr ±2.40 μB. r²SCAN searched the magnetic orders from 14 collinear starts, and its best with opposed spins was then relaxed in PBE0, as were parallel spins. In PBE0 it lies 65 meV per Cr below them. In r²SCAN itself, the best order with opposed spins lies 80 meV per Cr below parallel spins.", "r²SCAN had relaxed the crystal to 9.31 Å³ per atom.", "Band gap (PBE0): 4.77 eV, indirect. The least direct gap is 5.02 eV. That is in the zone of the magnetic cell, which is twice as large as the crystal's primitive cell and folds its bands. On this structure r²SCAN's gap is 2.14 eV, and its least direct gap is 2.28 eV."]}, "run_times": {"this_calculation": ["r²SCAN single point, 19 runs: from 5 s (14 atoms, 48 k-points, spin-polarised, light settings) to 98 s (28 atoms, 160 k-points, spin-polarised) on 4 vCPUs, summing to 4.7 min.", "r²SCAN single point, 4 runs (spin-polarised): from 6 s (14 atoms, 324 k-points) to 18 s (28 atoms, 168 k-points) on 16 vCPUs, summing to 45 s.", "r²SCAN single point (28 atoms, 160 k-points, spin-polarised): 3 s on one H100 GPU.", "r²SCAN relaxation, 2 runs (spin-polarised, 6 steps): 58 s (28 atoms, 40 k-points) and 69 s (14 atoms, 80 k-points) on 4 vCPUs.", "r²SCAN relaxation, 2 runs (28 atoms, 40 k-points, spin-polarised, 6 steps): 8 to 9 s each on 16 vCPUs (AMD EPYC).", "PBE0 single point, 2 runs (spin-polarised): 19 s (14 atoms, 40 k-points) and 30 s (28 atoms, 20 k-points) on 16 vCPUs (AMD EPYC).", "PBEsol+U single point, 2 runs (spin-polarised): 9 s (14 atoms, 24 k-points) and 13 s (28 atoms, 12 k-points) on 4 vCPUs (Intel Xeon).", "PBE0 single point, 2 runs (spin-polarised): 55 s (14 atoms, 40 k-points) and 4.0 min (28 atoms, 20 k-points) on 16 vCPUs.", "PBE0 relaxation, 2 runs (spin-polarised, 5 steps): 46 s (14 atoms, 40 k-points) and 2.3 min (28 atoms, 20 k-points) on 16 vCPUs (AMD EPYC).", "r²SCAN single point with band energies, 3 runs (28 atoms, 168 k-points, spin-polarised): from 12 s (bands at 10 k-points) to 20 s (bands at 109 k-points) on 16 vCPUs (AMD EPYC), summing to 47 s.", "PBE0 single point with band energies (28 atoms, 40 k-points, bands at 4 k-points, spin-polarised): 88 s on 16 vCPUs (Intel Xeon).", "Together these used 3.7 vCPU-hours and 3 s of an H100."]}}